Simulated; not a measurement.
{"material": "amorphous SiO₂/largely crystalline HfO₂ with an oxide layer of Y, at 10.9×10¹⁴ cations/cm²", "family": "thinner and thicker dipole layers between amorphous silica and largely crystalline hafnia", "design": {"dopant": "Y", "codopant": null, "share": 50, "cations": 12}, "added_cations_1e14_per_cm2": {"Y": 10.88}, "method": "Learned potentials made this structure. NEP89 quenched the two films, and PET-MAD relaxed them, and then, with every mass set to 25 u, melted the middle of the stack at 5000 K, held it at 3200 K for 4.5 ps, cooled it to 1400 K in 9 ps and then to 100 K, and relaxed it. r²SCAN at 500 eV (PAW, Γ point, dipole correction) then relaxed it for up to 12 steps, towards 0.12 eV/Å. Atoms tagged 0 stayed where the potentials put them, and those tagged 2 moved as one body. The undoped stacks' and crystalline oxides' values were calculated beforehand in the DFT code, with the same PAW files. A threshold shift is the vacuum step of a blank, which is the same stack with a layer of HfO₂, less this stack's. The blank's layer has as many cations as this one. What HSE06 adds to the blank is taken from a blank with eight. No cell was tested for whether bonds still join the silica to the hafnia.", "check_against_measurements": "At this dose the method failed its check. With La, Al and Y, mean shifts from the blank were 0.37 V off, where predicting no shift gives 0.29, though the three came out in the measured order. From the stack with no layer, which wasn't the check's zero, they were 0.20 V off. The measured values were interpolated or scaled from other doses, and the other elements and quantities are unchecked at this one. Measured with Y alone, in other stacks: −0.14 V for 0.1 nm of its oxide, and −0.22 V for 0.7 nm (Zheng et al., IEEE Transactions on Electron Devices, 2022).", "limits": "There is no silicon channel, gate metal or fixed charge, and the layer was put at the interface by hand. The potentials have no explicit long-range electrostatics. PET-MAD's energies favour large dipoles more than r²SCAN's do, so it probably exaggerates differences between layers. The slab's free faces can set its gap. The melt's height is fixed by an assumed volume for each oxide, which the added thickness mostly repeats.", "note": "This is one small glass. Its step scatters from glass to glass by 0.6 to 1.2 V, depending on the layer, so only the mean of many is a prediction. A state's shares are as the DFT code divides it among the atoms, and another division would give other shares.", "zero_of_the_shifts": "The blank only adds HfO₂ to HfO₂, which should shift nothing, yet its vacuum step lies 0.41 ± 0.05 V from that of the stack with no layer, for an unknown cause. So the zero of these shifts is unsure by about that much, and those from the blank were mostly more negative than the measured ones.", "threshold_shift_of_all_cells_V": {"mean": -0.667, "standard_error": 0.079, "cells": 128, "mean_from_the_stack_with_no_layer": -0.257}, "r2SCAN": {"vacuum_step_hafnia_less_silica_eV": -0.306, "slab_gap_eV": 4.164, "highest_filled_state_shares": {"O": 0.95, "Si": 0.0, "Hf": 0.05, "Y": 0.0}, "lowest_empty_state_shares": {"O": 0.63, "Si": 0.14, "Hf": 0.02, "Y": 0.21}, "threshold_shift_V": -1.67, "largest_force_left_eV_per_angstrom": 0.39, "dopants": {"Y": {"effective_coordination_number": 5.11, "oxygen_bond_angstrom": 2.26, "share_of_its_oxygens_on_Si": 0.42, "share_of_its_oxygens_on_Hf": 0.52}}, "Si_O_Si_bridges": 40, "oxygens_on_one_Si": 15, "O_O_bonds": 0}, "structure_from_the_learned_potentials": {"cell_angstrom": [10.5, 10.5, 31.0], "elements": "O O Si O Si O O O O O Si Si O O O O O O O Si O O Si O O O O O Si O O O O Si O Si O Si O O Si O O O Si O O O Si O Si Si Si Si Si O O O O O O O O O Si Si Si Si O Si O Si Hf O O O Hf Hf O O O O O O Hf Hf O O O O O O O O O O O O O O O Hf Hf O O Hf Hf O O Hf Hf O O O Hf O O Hf Hf Hf O Hf O O O O O Hf O O Hf Hf O Hf O O O O Hf Hf O O Hf Hf Y O O O Y Y O O O Y O O Y O Y O Y Y O O Y O O O O Y Y Y O O", "tags": "000100110111100000111011001101010000010101100100101111111100111110000000112212212121222121111221222222112111122221221122112121122211211112121112111111111111111111111111111111", "positions_angstrom": [[3.497, 2.172, 6.54], [4.709, 10.22, 8.867], [0.591, 2.062, 8.902], [7.344, 2.502, 9.39], [2.102, 1.363, 6.55], [1.678, 7.81, 5.443], [0.7, 1.831, 10.556], [3.514, 3.535, 11.173], [9.574, 1.588, 8.559], [8.788, 0.742, 10.846], [7.211, 3.999, 9.87], [8.169, 4.789, 15.88], [6.189, 4.118, 11.129], [1.025, 2.388, 5.885], [9.637, 4.157, 6.633], [4.038, 8.484, 6.095], [7.383, 0.137, 8.509], [5.687, 0.768, 6.7], [4.594, 8.289, 11.145], [4.642, 4.586, 11.552], [10.306, 6.257, 10.593], [10.448, 8.305, 9.175], [4.512, 1.043, 9.86], [9.668, 5.086, 12.824], [1.365, 6.654, 7.823], [8.922, 6.267, 8.254], [8.182, 7.893, 10.283], [2.31, 7.693, 10.093], [2.509, 8.99, 6.201], [6.955, 9.403, 12.167], [2.26, 10.498, 5.675], [3.054, 1.254, 10.549], [4.19, 7.248, 8.471], [8.236, 1.189, 9.377], [9.948, 6.637, 5.908], [6.011, 10.142, 7.842], [7.526, 5.428, 6.214], [3.899, 7.296, 10.073], [5.747, 3.474, 6.615], [4.573, 10.087, 13.012], [4.978, 2.168, 7.155], [1.0, 4.007, 11.388], [8.697, 4.294, 10.516], [4.911, 2.234, 8.798], [9.001, 5.64, 6.762], [4.779, 7.536, 13.887], [5.216, 6.1, 6.575], [1.629, 1.094, 8.099], [10.063, 1.057, 11.823], [0.963, 3.523, 8.262], [4.208, 8.466, 12.741], [9.389, 7.153, 9.537], [6.035, 0.212, 12.443], [2.221, 2.568, 11.323], [10.073, 4.792, 11.284], [4.205, 5.846, 10.666], [4.913, 4.741, 13.131], [9.088, 8.05, 12.852], [6.573, 4.87, 8.668], [2.074, 9.091, 7.753], [6.706, 1.197, 13.489], [5.634, 0.944, 11.035], [9.58, 3.985, 15.461], [2.078, 2.164, 12.884], [7.784, 8.03, 11.88], [6.244, 4.941, 7.061], [4.938, 7.596, 7.103], [1.471, 7.997, 8.748], [6.199, 8.6, 7.375], [1.042, 6.544, 6.224], [1.518, 5.007, 5.94], [0.704, 3.779, 6.66], [9.402, 9.197, 21.275], [2.536, 2.376, 20.99], [6.18, 6.551, 23.742], [9.68, 4.028, 23.552], [6.256, 4.482, 21.187], [7.93, 5.435, 24.034], [7.925, 9.315, 25.488], [7.94, 10.477, 21.971], [6.18, 4.026, 23.551], [7.969, 5.328, 21.94], [2.679, 6.55, 23.744], [8.976, 10.433, 15.524], [4.429, 5.436, 24.034], [0.928, 0.188, 24.02], [7.932, 6.876, 25.554], [5.12, 3.086, 20.157], [9.678, 1.307, 23.734], [0.9, 6.497, 17.834], [7.537, 8.393, 20.556], [2.538, 10.33, 15.68], [4.457, 5.174, 21.961], [4.427, 9.316, 25.492], [4.429, 6.875, 25.557], [0.943, 5.079, 21.783], [6.176, 9.279, 23.539], [4.427, 4.062, 25.503], [9.679, 6.553, 23.732], [4.427, 1.62, 25.549], [9.68, 9.282, 23.537], [6.18, 8.025, 25.125], [4.463, 6.407, 18.447], [4.35, 0.179, 21.925], [2.679, 9.276, 23.538], [0.912, 6.314, 19.776], [9.496, 4.003, 21.356], [10.329, 2.276, 21.294], [8.892, 2.072, 17.565], [0.928, 5.436, 24.033], [9.68, 8.023, 25.119], [0.93, 4.062, 25.505], [0.928, 1.619, 25.551], [2.872, 5.342, 19.629], [2.679, 8.025, 25.125], [2.678, 1.302, 23.733], [9.592, 10.458, 19.706], [4.076, 1.391, 20.148], [9.679, 2.769, 25.132], [6.179, 2.768, 25.131], [7.776, 3.199, 20.498], [0.788, 1.074, 20.147], [7.928, 4.061, 25.507], [7.966, 6.147, 15.01], [2.677, 4.026, 23.549], [4.631, 8.562, 20.431], [9.855, 7.525, 20.227], [4.427, 0.186, 24.019], [0.924, 6.874, 25.555], [6.178, 1.303, 23.736], [2.177, 1.258, 17.078], [2.771, 4.299, 21.345], [7.928, 1.62, 25.553], [2.823, 9.158, 21.368], [0.861, 10.162, 21.786], [6.112, 5.671, 19.641], [10.057, 4.749, 19.581], [0.928, 9.314, 25.491], [9.063, 10.406, 17.584], [7.929, 0.189, 24.019], [4.354, 5.407, 16.828], [7.048, 0.178, 17.65], [6.178, 9.56, 21.385], [2.679, 2.768, 25.129], [10.38, 3.741, 17.598], [1.958, 7.553, 20.931], [7.102, 3.748, 15.185], [9.011, 8.384, 17.361], [0.732, 7.26, 12.998], [3.913, 5.796, 14.782], [2.577, 8.494, 12.863], [1.493, 2.719, 15.91], [8.264, 4.999, 17.462], [1.426, 8.404, 16.899], [4.019, 1.213, 18.061], [9.665, 2.134, 12.979], [6.974, 2.145, 18.772], [1.22, 2.316, 18.6], [8.276, 1.817, 14.81], [0.424, 8.011, 14.959], [5.171, 9.525, 18.198], [0.779, 3.723, 13.995], [3.45, 8.07, 17.779], [6.097, 7.624, 17.937], [7.268, 4.984, 13.165], [1.9, 5.593, 13.982], [2.562, 10.446, 19.84], [0.719, 10.406, 17.603], [0.407, 10.354, 12.398], [8.808, 8.26, 15.129], [2.265, 0.07, 13.592], [7.96, 6.907, 18.868], [5.941, 0.459, 19.924], [6.913, 6.733, 12.178]]}, "structure_after_r2SCAN": {"cell_angstrom": [10.5, 10.5, 31.0], "elements": "O O Si O Si O O O O O Si Si O O O O O O O Si O O Si O O O O O Si O O O O Si O Si O Si O O Si O O O Si O O O Si O Si Si Si Si Si O O O O O O O O O Si Si Si Si O Si O Si Hf O O O Hf Hf O O O O O O Hf Hf O O O O O O O O O O O O O O O Hf Hf O O Hf Hf O O Hf Hf O O O Hf O O Hf Hf Hf O Hf O O O O O Hf O O Hf Hf O Hf O O O O Hf Hf O O Hf Hf Y O O O Y Y O O O Y O O Y O Y O Y Y O O Y O O O O Y Y Y O O", "tags": "000100110111100000111011001101010000010101100100101111111100111110000000112212212121222121111221222222112111122221221122112121122211211112121112111111111111111111111111111111", "positions_angstrom": [[3.497, 2.172, 6.54], [4.709, 10.22, 8.867], [0.591, 2.062, 8.902], [7.355, 2.504, 9.353], [2.102, 1.363, 6.55], [1.678, 7.81, 5.443], [0.694, 1.822, 10.547], [3.356, 3.56, 11.027], [9.574, 1.588, 8.559], [8.752, 0.74, 10.845], [7.127, 3.968, 9.87], [7.932, 4.965, 15.689], [6.027, 4.025, 11.055], [1.025, 2.388, 5.885], [9.637, 4.157, 6.633], [4.038, 8.484, 6.095], [7.383, 0.137, 8.509], [5.687, 0.768, 6.7], [4.529, 8.299, 11.167], [4.507, 4.559, 11.473], [10.205, 6.277, 10.564], [10.448, 8.305, 9.175], [4.512, 1.035, 9.856], [9.57, 5.176, 12.806], [1.365, 6.654, 7.823], [8.922, 6.267, 8.254], [8.094, 8.0, 10.114], [2.291, 7.698, 10.094], [2.509, 8.99, 6.201], [6.895, 9.421, 12.166], [2.26, 10.498, 5.675], [3.048, 1.208, 10.531], [4.19, 7.248, 8.471], [8.236, 1.189, 9.377], [9.948, 6.637, 5.908], [6.011, 10.142, 7.842], [7.526, 5.428, 6.214], [3.878, 7.31, 10.07], [5.747, 3.474, 6.615], [4.513, 10.117, 13.029], [4.978, 2.168, 7.155], [0.846, 4.014, 11.385], [8.532, 4.347, 10.604], [4.911, 2.234, 8.798], [9.001, 5.64, 6.762], [4.694, 7.571, 13.891], [5.216, 6.1, 6.575], [1.629, 1.094, 8.099], [9.965, 1.096, 11.872], [0.963, 3.523, 8.262], [4.109, 8.512, 12.752], [9.342, 7.197, 9.505], [5.97, 0.233, 12.46], [2.189, 2.481, 11.291], [9.962, 4.831, 11.28], [4.154, 5.839, 10.593], [4.784, 4.74, 13.034], [9.039, 8.053, 12.608], [6.573, 4.87, 8.668], [2.074, 9.091, 7.753], [6.627, 1.209, 13.507], [5.619, 0.952, 11.034], [9.375, 4.137, 15.383], [2.047, 2.166, 12.852], [7.694, 8.07, 11.713], [6.244, 4.941, 7.061], [4.938, 7.596, 7.103], [1.471, 7.997, 8.748], [6.199, 8.6, 7.375], [1.042, 6.544, 6.224], [1.518, 5.007, 5.94], [0.704, 3.779, 6.66], [8.854, 9.275, 21.072], [2.206, 2.405, 20.629], [5.612, 6.565, 23.51], [9.112, 4.042, 23.32], [5.776, 4.354, 20.988], [7.362, 5.449, 23.802], [7.358, 9.328, 25.256], [7.305, 10.476, 21.672], [5.612, 4.04, 23.318], [7.415, 5.339, 21.719], [2.112, 6.564, 23.512], [8.824, 10.488, 15.3], [3.861, 5.45, 23.802], [0.36, 0.202, 23.788], [7.365, 6.89, 25.322], [5.006, 2.748, 19.942], [9.111, 1.321, 23.502], [0.453, 6.266, 17.67], [7.115, 8.134, 20.639], [2.482, 10.157, 15.755], [3.94, 5.009, 21.709], [3.859, 9.329, 25.26], [3.862, 6.889, 25.325], [0.38, 5.158, 21.59], [5.609, 9.292, 23.307], [3.86, 4.076, 25.271], [9.112, 6.567, 23.5], [3.86, 1.634, 25.317], [9.112, 9.295, 23.305], [5.612, 8.039, 24.893], [3.998, 6.527, 18.504], [3.878, 0.115, 21.687], [2.112, 9.29, 23.306], [0.348, 6.378, 19.672], [9.002, 4.042, 21.233], [10.11, 2.451, 21.102], [8.451, 2.069, 17.298], [0.36, 5.45, 23.801], [9.112, 8.037, 24.887], [0.362, 4.076, 25.273], [0.361, 1.633, 25.319], [2.306, 5.457, 19.551], [2.112, 8.039, 24.893], [2.111, 1.316, 23.501], [8.931, 10.717, 19.493], [3.694, 1.258, 19.91], [9.112, 2.783, 24.9], [5.611, 2.782, 24.899], [7.425, 3.078, 20.529], [0.336, 1.108, 19.954], [7.36, 4.075, 25.275], [7.743, 6.284, 14.764], [2.11, 4.04, 23.317], [3.982, 8.148, 20.684], [9.418, 7.835, 19.698], [3.86, 0.2, 23.786], [0.357, 6.888, 25.322], [5.611, 1.317, 23.504], [1.751, 1.138, 16.96], [2.191, 4.278, 21.172], [7.361, 1.633, 25.321], [2.278, 9.1, 21.21], [0.253, 10.25, 21.57], [5.645, 5.61, 19.484], [9.401, 4.927, 19.46], [0.36, 9.328, 25.259], [8.712, 10.346, 17.317], [7.361, 0.203, 23.787], [3.898, 5.607, 16.81], [6.696, 0.066, 17.314], [5.58, 9.252, 21.158], [2.111, 2.782, 24.896], [9.934, 3.911, 17.556], [1.158, 7.631, 20.956], [6.892, 3.925, 14.968], [8.66, 8.366, 17.037], [0.67, 7.264, 12.923], [3.801, 5.779, 14.73], [2.487, 8.563, 12.859], [1.177, 2.357, 15.533], [7.928, 5.194, 17.254], [0.959, 8.217, 16.887], [3.57, 1.194, 17.856], [9.53, 2.214, 12.946], [6.863, 1.617, 19.041], [0.737, 2.325, 18.343], [8.098, 1.968, 14.915], [0.22, 8.017, 14.832], [4.66, 9.644, 17.439], [0.63, 3.735, 13.896], [2.938, 8.153, 17.855], [5.575, 7.788, 18.005], [7.162, 5.01, 12.965], [1.809, 5.599, 13.906], [2.046, 10.422, 19.688], [0.32, 10.29, 17.511], [0.316, 10.411, 12.455], [8.602, 8.361, 14.825], [2.133, 0.105, 13.697], [7.477, 6.924, 18.705], [5.331, -0.021, 19.542], [6.817, 6.767, 11.952]]}, "run_times": ["melt and quench of 2 cells with the learned potential PET-MAD, 64 runs (174 atoms): 2,222 to 5,512 s each on 4 vCPUs (AMD EPYC, Intel Xeon).", "r²SCAN relaxation, 128 runs (174 atoms): 111 to 937 s each on 16 vCPUs (AMD EPYC, Intel Xeon).", "HSE06 single point, 4 runs (174 atoms): 446 to 554 s each on 16 vCPUs (AMD EPYC)."]}